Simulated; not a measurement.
{"formula": "K3Pa3PuSe8", "space_group": "R-3m", "property": "Bader charges", "method": {"name": "r²SCAN+rVV10, with Bader's analysis of the density", "program": "our DFT code", "known_error": "In our tests on over 100 crystals, our DFT code's and VASP's mean charges of an element differed by 0.01 e in the median, and by about 0.3 e at most, in perchlorates, where our DFT code's match a calculation with all the electrons."}, "notes": ["Sites are numbered by element in the order of the structure's list, and are given only where an element's atoms differ by 0.05 e or more.", "A Bader charge is not an oxidation state: in a salt it's usually smaller, and in an alloy it also counts how the atoms share the space.", "Our own script averages the atoms' charges, and gives any maximum of the density on a bond between two like atoms of a non-metal or metalloid to those atoms.", "Electrons between the atoms, as in an electride, count as an atom's unless the density has a maximum there.", "The values leave out spin–orbit coupling.", "The remaining notes are on the crystal's structure and ground state.", "Few compounds of Pa have been made, so a missing competing phase is likelier than usual.", "A partly filled 5f shell has several states in r²SCAN, and a calculation can end in one that is up to 0.1 eV per atom above the lowest, with another gap and another ranking of the magnetic orders.", "The ground state's moments on protactinium and plutonium are the spins alone, without the orbital moments that spin–orbit coupling brings. The real moments on protactinium and plutonium, and their order, may be quite different, or they may vanish.", "r²SCAN puts the filled 5f levels of protactinium and plutonium too high and the empty ones too low, which can close a gap.", "r²SCAN+rVV10 can give a metal moments that are too large, or that the real one lacks, and can choose the wrong order."], "structure": {"cell": {"a": 8.382, "c": 23.02}, "sites": [["K", "9d", 0.5, 0, 0.5], ["Pa", "9e", 0.5, 0, 0], ["Pu", "3a", 0, 0, 0], ["Se", "6c", 0, 0, 0.2621], ["Se", "18h", 0.1634, 0.8366, 0.5965]], "relaxed_in": "r²SCAN+rVV10", "starting_structure": "a calculated one from the Alexandria database"}, "values": {"mean_charges_e": {"K": 0.8, "Pa": 1.98, "Pu": 1.61, "Se": -1.25}, "charges_of_unlike_sites_e": {"Se1": -1.29, "Se2": -1.23}, "mean_basin_volumes_Å3": {"K": 21.8, "Pa": 22.1, "Pu": 22.0, "Se": 38.4}}, "ground_state": {"method": "r²SCAN+rVV10", "program": "our DFT code", "energy_above_hull_meV_per_atom": 53, "magnetic_order": "antiferromagnetic"}, "notes_on_the_results": {"notes": ["The remaining notes are on the crystal's structure and ground state.", "Spin–orbit coupling takes the ground state's density of states at the Fermi level from 0.52 to 0.67 per eV per atom."]}, "run_times": {"this_property": ["Our DFT code, r²SCAN+rVV10 single point with Bader charges (60 atoms, 64 k-points, spin-polarised): 13 min on 16 vCPUs (Intel Xeon)."]}}